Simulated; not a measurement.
{"material": "amorphous Hf₀.₇Y₀.₃O₁.₃₅N₀.₃₄ on GaN", "family": "amorphous insulators on GaN and silicon carbide", "design": {"channel": "GaN", "host": "Hf", "guest": "Y", "share": 0.3, "nitrogen": 0.2}, "what": "one cell of amorphous Hf₀.₇Y₀.₃O₁.₃₅N₀.₃₄", "formula": "Hf26Y11N13O49", "method": "Quenched from the melt with the learned potential PET-MAD, which also gave the vibrations, and relaxed with its cell in r²SCAN (our DFT code). The gap with vibrations is from one snapshot, so its difference from the gap at rest is noisy. A gap is at Γ. It passes over one filled level for every 20 anions, and up to as many empty ones that are spread over fewer than ten atoms. The optical permittivity is from r²SCAN in VASP.", "check_against_measurements": {"summary": "Barriers for holes were compared with 18 photoemission values from three groups, mostly of simple oxides on GaN. A change of insulator within one group's values was 0.63 eV off, against 1.03 eV for predicting no change, but among the metal oxides alone it was hardly better than predicting no change. Barriers for electrons failed the same check (1.6 eV off, no better than no change), and oxynitrides, the interface's own dipole and the other properties are unchecked.", "properties": {"barrier for holes": {"bar": "missed, with an error in a change of 0.63 eV, where 0.5 was allowed and predicting no change gives 1.03", "least_change_taken_as_resolved": "0.65 eV"}}, "failed": {"barrier for electrons": "an error in a change of 1.63 eV, against a bar of 0.50 and 1.60 for predicting no change"}}, "known_limit": "Against 12 measured cases on GaN and SiC, ten of this method's conduction edges were within about 0.8 eV, as often high as low. MgO's was about 3 eV too low, and that of an oxide of Al and Ti 1.5 eV too high. So a change in the barrier for electrons between insulators was no better than predicting none.", "caveats": ["By our own rule, a cell is partly crystallised if its cations' strongest Bragg peak is over half a perfect crystal's. Glassy ones have 0.15 to 0.4 of it, and some lie between.", "The hybrid's gaps of these glasses can miss those of real films by about 2 eV either way. Silica's is 9.9 eV against a measured 8.9 (Afanas'ev and Stesmans, 2000), and MgO's barriers on GaN are 2.3 eV for holes and 0.1 for electrons, against a measured 1.2 and 2.8 (Supardan and colleagues, 2019)."], "quench_ps": 13.8, "partly_crystallised": false, "density_g_cm3": 8.012, "optical_permittivity_zz": 4.527, "gap_ev": {"r2scan": 3.559, "hse06": 4.407, "dielectric_dependent_pbe0": 4.919, "dielectric_dependent_pbe0_with_vibrations": 4.687}, "cations": {"Hf": {"anions_around": 5.923, "median_bond_angstrom": 2.121}, "Y": {"anions_around": 6.636, "median_bond_angstrom": 2.332}}, "largest_force_left_ev_angstrom": 0.041, "structure_from_learned_potential": {"lattice_angstrom": [[11.091, 0.0, 0.0], [0.0, 11.091, 0.0], [0.0, 0.0, 11.091]], "sites_fractional": [["Hf", 0.1486, 0.0462, 0.224], ["Hf", 0.9442, 0.8427, 0.1479], ["Hf", 0.9726, 0.3168, 0.3009], ["Y", 0.7018, 0.7808, 0.8704], ["Y", 0.4513, 0.8048, 0.0486], ["O", 0.3604, 0.8122, 0.2474], ["O", 0.3535, 0.8992, 0.8572], ["Hf", 0.4547, 0.9684, 0.2788], ["O", 0.9445, 0.5324, 0.9227], ["O", 0.2275, 0.734, 0.4441], ["O", 0.3484, 0.317, 0.6313], ["N", 0.3015, 0.0601, 0.3459], ["O", 0.3812, 0.3453, 0.382], ["Hf", 0.3172, 0.1903, 0.4831], ["O", 0.1037, 0.2649, 0.943], ["O", 0.02, 0.6775, 0.0849], ["O", 0.651, 0.1505, 0.6712], ["O", 0.3304, 0.575, 0.3137], ["Y", 0.1717, 0.9265, 0.466], ["N", 0.437, 0.0933, 0.6009], ["Y", 0.7189, 0.2571, 0.179], ["O", 0.4384, 0.5914, 0.0894], ["Hf", 0.298, 0.0309, 0.7208], ["O", 0.8107, 0.8217, 0.4609], ["Hf", 0.7573, 0.2383, 0.5109], ["N", 0.8142, 0.938, 0.2419], ["Hf", 0.1712, 0.6815, 0.6203], ["Hf", 0.6961, 0.9704, 0.095], ["O", 0.9284, 0.064, 0.5904], ["O", 0.2595, 0.6523, 0.7845], ["O", 0.7712, 0.5836, 0.6345], ["O", 0.8302, 0.189, 0.333], ["O", 0.9062, 0.0923, 0.8412], ["O", 0.406, 0.4181, 0.8742], ["N", 0.1874, 0.1033, 0.5934], ["Y", 0.6042, 0.5183, 0.5546], ["Hf", 0.4234, 0.719, 0.4125], ["O", 0.4435, 0.6546, 0.5875], ["O", 0.0635, 0.3361, 0.6997], ["N", 0.5787, 0.6253, 0.3643], ["Hf", 0.8704, 0.9989, 0.4011], ["O", 0.6446, 0.3545, 0.447], ["O", 0.8247, 0.6916, 0.2143], ["O", 0.5741, 0.8565, 0.7023], ["Hf", 0.0784, 0.6469, 0.892], ["Hf", 0.8596, 0.5629, 0.0856], ["Hf", 0.5826, 0.9857, 0.5752], ["O", 0.039, 0.071, 0.3821], ["Hf", 0.1564, 0.3572, 0.0928], ["O", 0.0626, 0.8237, 0.8635], ["N", 0.5873, 0.8519, 0.1879], ["Hf", 0.3493, 0.5714, 0.9392], ["O", 0.353, 0.1734, 0.8337], ["O", 0.5725, 0.3594, 0.1046], ["O", 0.1491, 0.2851, 0.4361], ["O", 0.9218, 0.333, 0.4775], ["O", 0.3106, 0.0069, 0.0881], ["Hf", 0.6944, 0.7711, 0.3142], ["Hf", 0.9798, 0.9555, 0.7387], ["Y", 0.4375, 0.1821, 0.0299], ["N", 0.519, 0.8847, 0.4307], ["N", 0.8353, 0.8455, 0.7362], ["O", 0.1168, 0.4548, 0.2557], ["O", 0.7875, 0.3565, 0.8888], ["O", 0.7951, 0.139, 0.041], ["Hf", 0.7567, 0.1967, 0.8214], ["Y", 0.2291, 0.3367, 0.7938], ["Hf", 0.983, 0.1425, 0.0073], ["Y", 0.4867, 0.4726, 0.2458], ["O", 0.5617, 0.0991, 0.1724], ["N", 0.0629, 0.2123, 0.1727], ["O", 0.8186, 0.8604, 0.0089], ["O", 0.1983, 0.5195, 0.5564], ["N", 0.8642, 0.4043, 0.1815], ["N", 0.0515, 0.986, 0.0624], ["O", 0.2855, 0.8577, 0.6372], ["O", 0.8359, 0.2753, 0.6737], ["O", 0.7095, 0.0614, 0.4684], ["Hf", 0.0368, 0.2152, 0.5728], ["Hf", 0.2342, 0.4457, 0.4034], ["Hf", 0.1941, 0.9166, 0.9598], ["Y", 0.6102, 0.4403, 0.9201], ["N", 0.0882, 0.8684, 0.2702], ["O", 0.1834, 0.4951, 0.9607], ["O", 0.32, 0.3137, 0.113], ["O", 0.715, 0.6, 0.9826], ["N", 0.0177, 0.6251, 0.7076], ["O", 0.5908, 0.4, 0.7132], ["Hf", 0.8802, 0.7303, 0.6121], ["Hf", 0.4207, 0.7687, 0.7314], ["O", 0.2466, 0.7395, 0.0176], ["Hf", 0.4922, 0.2464, 0.7204], ["O", 0.0421, 0.8347, 0.5914], ["Y", 0.9012, 0.4534, 0.7414], ["Y", 0.1923, 0.7027, 0.2232], ["O", 0.4938, 0.6793, 0.8736], ["O", 0.5902, 0.9195, 0.9553], ["O", 0.1439, 0.0298, 0.8246], ["O", 0.5816, 0.2203, 0.8902]]}, "structure_after_r2scan": {"lattice_angstrom": [[11.25, -0.003, -0.099], [-0.003, 10.979, 0.122], [-0.099, 0.122, 11.052]], "sites_fractional": [["Hf", 0.1486, 0.0494, 0.2215], ["Hf", 0.9445, 0.8475, 0.1456], ["Hf", 0.9689, 0.3226, 0.2998], ["Y", 0.7043, 0.7801, 0.8656], ["Y", 0.4539, 0.7978, 0.0472], ["O", 0.3616, 0.8113, 0.2443], ["O", 0.3543, 0.891, 0.8584], ["Hf", 0.4502, 0.9706, 0.2719], ["O", 0.9474, 0.5333, 0.9283], ["O", 0.2255, 0.7279, 0.4427], ["O", 0.3477, 0.3146, 0.6322], ["N", 0.3013, 0.0589, 0.3446], ["O", 0.3817, 0.3475, 0.3868], ["Hf", 0.3205, 0.1876, 0.4795], ["O", 0.1081, 0.2653, 0.9453], ["O", 0.0185, 0.6802, 0.0894], ["O", 0.6506, 0.1452, 0.6741], ["O", 0.3329, 0.5748, 0.3135], ["Y", 0.1717, 0.9229, 0.4636], ["N", 0.4382, 0.0908, 0.6001], ["Y", 0.7177, 0.2547, 0.1755], ["O", 0.4392, 0.5899, 0.091], ["Hf", 0.3022, 0.0243, 0.7195], ["O", 0.8103, 0.8213, 0.4595], ["Hf", 0.7607, 0.2367, 0.514], ["N", 0.8154, 0.941, 0.2376], ["Hf", 0.1728, 0.6764, 0.6221], ["Hf", 0.6927, 0.9698, 0.0892], ["O", 0.9243, 0.0747, 0.5887], ["O", 0.2633, 0.648, 0.7846], ["O", 0.7742, 0.5879, 0.6442], ["O", 0.8306, 0.1904, 0.3323], ["O", 0.9081, 0.0984, 0.8388], ["O", 0.4015, 0.4057, 0.8886], ["N", 0.192, 0.0997, 0.5894], ["Y", 0.611, 0.5195, 0.5575], ["Hf", 0.4247, 0.7188, 0.4115], ["O", 0.4462, 0.6505, 0.5872], ["O", 0.0603, 0.3246, 0.6991], ["N", 0.5785, 0.6261, 0.3663], ["Hf", 0.8685, 0.0023, 0.3977], ["O", 0.6463, 0.354, 0.451], ["O", 0.8221, 0.6917, 0.2155], ["O", 0.5739, 0.8515, 0.7005], ["Hf", 0.0794, 0.6492, 0.8973], ["Hf", 0.8592, 0.5668, 0.0863], ["Hf", 0.5836, 0.9843, 0.5734], ["O", 0.0385, 0.0689, 0.3829], ["Hf", 0.1563, 0.3601, 0.096], ["O", 0.0607, 0.8278, 0.8685], ["N", 0.5871, 0.8523, 0.1863], ["Hf", 0.349, 0.5652, 0.9412], ["O", 0.3569, 0.1678, 0.8319], ["O", 0.5688, 0.3591, 0.1048], ["O", 0.1524, 0.2857, 0.4297], ["O", 0.923, 0.3321, 0.4773], ["O", 0.3069, 0.0115, 0.0888], ["Hf", 0.6949, 0.7701, 0.313], ["Hf", 0.9804, 0.961, 0.74], ["Y", 0.4368, 0.1976, 0.0279], ["N", 0.5147, 0.8874, 0.4285], ["N", 0.8386, 0.8489, 0.7337], ["O", 0.1155, 0.4611, 0.2551], ["O", 0.7855, 0.3592, 0.8944], ["O", 0.792, 0.1401, 0.0355], ["Hf", 0.7539, 0.199, 0.8245], ["Y", 0.2283, 0.3301, 0.789], ["Hf", 0.98, 0.1494, 0.0079], ["Y", 0.4866, 0.4689, 0.2506], ["O", 0.5602, 0.0997, 0.1659], ["N", 0.0562, 0.2167, 0.174], ["O", 0.8177, 0.8621, 0.0061], ["O", 0.1955, 0.5127, 0.5612], ["N", 0.8564, 0.4076, 0.1834], ["N", 0.0518, 0.9923, 0.0588], ["O", 0.289, 0.853, 0.6338], ["O", 0.8184, 0.2902, 0.6775], ["O", 0.7089, 0.0605, 0.4671], ["Hf", 0.0458, 0.2113, 0.564], ["Hf", 0.2355, 0.4481, 0.4056], ["Hf", 0.1963, 0.919, 0.9611], ["Y", 0.609, 0.4444, 0.9176], ["N", 0.0919, 0.8704, 0.2661], ["O", 0.1831, 0.4968, 0.964], ["O", 0.3163, 0.3161, 0.1257], ["O", 0.7169, 0.6023, 0.98], ["N", 0.022, 0.6249, 0.7117], ["O", 0.5802, 0.4044, 0.7168], ["Hf", 0.8841, 0.7333, 0.6133], ["Hf", 0.4228, 0.7619, 0.73], ["O", 0.2446, 0.738, 0.0181], ["Hf", 0.4921, 0.2426, 0.7198], ["O", 0.0425, 0.8391, 0.5929], ["Y", 0.9061, 0.4521, 0.7478], ["Y", 0.1913, 0.7011, 0.2231], ["O", 0.495, 0.6661, 0.8714], ["O", 0.5905, 0.913, 0.9501], ["O", 0.1498, 0.0287, 0.8189], ["O", 0.5825, 0.2218, 0.8908]]}, "run_times": ["r²SCAN and HSE06 on the channel's crystal in our DFT code (4 atoms): 11 s on 16 vCPUs (Intel Xeon).", "melt, quench and vibrations of the glass with PET-MAD, 6 runs (99 atoms): 637 to 1,018 s each on 4 vCPUs (Intel Xeon).", "r²SCAN relaxation of the glass in our DFT code, 6 runs (99 atoms): 242 to 584 s each on 16 vCPUs (Intel Xeon).", "levels of the glass in our DFT code, once with HSE06 and twice with dielectric-dependent PBE0, 6 runs (99 atoms): 622 to 1,097 s each on 16 vCPUs (Intel Xeon).", "melt and quench of the insulator on the channel with PET-MAD, 10 runs (283 atoms): 491 to 1,580 s each on 16 vCPUs (AMD EPYC, Intel Xeon).", "r²SCAN relaxation of the stack in our DFT code, 10 runs (373 atoms): 401 to 989 s each on 16 vCPUs (Intel Xeon)."]}